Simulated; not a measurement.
{"material": "amorphous SiO₂/largely crystalline HfO₂ with an oxide layer of 50% Ge and 50% Lu, at 10.9×10¹⁴ cations/cm²", "family": "thinner and thicker dipole layers between amorphous silica and largely crystalline hafnia", "design": {"dopant": "Ge", "codopant": "Lu", "share": 50, "cations": 12}, "added_cations_1e14_per_cm2": {"Ge": 5.44, "Lu": 5.44}, "method": "Learned potentials made this structure. NEP89 quenched the two films, and PET-MAD relaxed them, and then, with every mass set to 25 u, melted the middle of the stack at 5000 K, held it at 3200 K for 4.5 ps, cooled it to 1400 K in 9 ps and then to 100 K, and relaxed it. r²SCAN at 500 eV (PAW, Γ point, dipole correction) then relaxed it for up to 12 steps, towards 0.12 eV/Å. Atoms tagged 0 stayed where the potentials put them, and those tagged 2 moved as one body. The undoped stacks' and crystalline oxides' values were calculated beforehand in the DFT code, with the same PAW files. A threshold shift is the vacuum step of a blank, which is the same stack with a layer of HfO₂, less this stack's. The blank's layer has as many cations as this one. What HSE06 adds to the blank is taken from a blank with eight. No cell was tested for whether bonds still join the silica to the hafnia.", "check_against_measurements": "At this dose the method failed its check. With La, Al and Y, mean shifts from the blank were 0.37 V off, where predicting no shift gives 0.29, though the three came out in the measured order. From the stack with no layer, which wasn't the check's zero, they were 0.20 V off. The measured values were interpolated or scaled from other doses, and the other elements and quantities are unchecked at this one. No measured shift was compared for Ge. No measured shift was compared for Lu.", "limits": "There is no silicon channel, gate metal or fixed charge, and the layer was put at the interface by hand. The potentials have no explicit long-range electrostatics. PET-MAD's energies favour large dipoles more than r²SCAN's do, so it probably exaggerates differences between layers. The slab's free faces can set its gap. The melt's height is fixed by an assumed volume for each oxide, which the added thickness mostly repeats.", "note": "This is one small glass. Its step scatters from glass to glass by 0.6 to 1.2 V, depending on the layer, so only the mean of many is a prediction. A state's shares are as the DFT code divides it among the atoms, and another division would give other shares.", "zero_of_the_shifts": "The blank only adds HfO₂ to HfO₂, which should shift nothing, yet its vacuum step lies 0.41 ± 0.05 V from that of the stack with no layer, for an unknown cause. So the zero of these shifts is unsure by about that much, and those from the blank were mostly more negative than the measured ones. This layer's mean shift is negative from the blank and positive from the stack with no layer, so the calculation doesn't show which way it moves a threshold.", "threshold_shift_of_all_cells_V": {"mean": -0.181, "standard_error": 0.082, "cells": 127, "mean_from_the_stack_with_no_layer": 0.219}, "r2SCAN": {"vacuum_step_hafnia_less_silica_eV": -0.454, "slab_gap_eV": 1.606, "highest_filled_state_shares": {"O": 0.95, "Si": 0.0, "Hf": 0.05, "Lu": 0.0, "Ge": 0.0}, "lowest_empty_state_shares": {"O": 0.53, "Si": 0.03, "Hf": 0.01, "Lu": 0.02, "Ge": 0.41}, "threshold_shift_V": -1.675, "largest_force_left_eV_per_angstrom": 0.65, "dopants": {"Ge": {"effective_coordination_number": 3.95, "oxygen_bond_angstrom": 1.76, "share_of_its_oxygens_on_Si": 0.3, "share_of_its_oxygens_on_Hf": 0.4}, "Lu": {"effective_coordination_number": 4.67, "oxygen_bond_angstrom": 2.175, "share_of_its_oxygens_on_Si": 0.5, "share_of_its_oxygens_on_Hf": 0.46}}, "Si_O_Si_bridges": 39, "oxygens_on_one_Si": 18, "O_O_bonds": 0}, "structure_from_the_learned_potentials": {"cell_angstrom": [10.5, 10.5, 31.0], "elements": "O Si O O O O O O O O O O O Si Si Si O O Si Si O O O O Si Si O Si Si O Si O Si O O O O Si O Si Si O O O Si O O O O O Si O O O O O O O Si O Si O Si O O Si Si Si Si O O O O Hf O O O Hf O O O Hf O O Hf O O Hf Hf O O Hf O O O O Hf O O O O Hf Hf O Hf O Hf Hf O Hf O O O Hf O O Hf O O Hf O O O Hf Hf O Hf O O O O Hf Hf O O Hf O O O O O Hf O O Lu O O O Ge Ge Lu Lu O Ge O Ge O O O Ge Lu O Ge O O O Lu O O O O O O Lu O O O", "tags": "100110001110111100110010000011100110110001111101011010011110000111001100121121222111221122211111122121222221211212221121221121112212211221112221111111111111111111111111111111111", "positions_angstrom": [[5.163, 0.018, 10.867], [8.002, 7.991, 6.37], [7.133, 3.147, 7.741], [7.853, 6.585, 9.822], [8.732, 7.962, 13.488], [8.863, 3.274, 5.833], [6.727, 7.056, 5.983], [1.797, 2.548, 8.82], [6.227, 8.289, 12.509], [2.505, 8.91, 16.196], [0.335, 9.255, 14.546], [3.029, 1.208, 6.906], [4.331, 10.451, 17.475], [7.83, 0.903, 15.727], [8.4, 3.655, 15.875], [4.19, 9.26, 16.355], [7.755, 9.486, 5.708], [6.931, 1.698, 5.484], [1.321, 9.97, 15.621], [2.453, 7.885, 11.539], [6.109, 5.636, 8.116], [7.339, 0.576, 7.844], [0.169, 3.214, 10.724], [2.779, 5.827, 8.722], [5.842, 5.8, 6.529], [6.678, 1.872, 8.611], [9.803, 2.257, 8.289], [6.895, 0.259, 6.286], [4.816, 9.294, 9.872], [4.764, 9.64, 14.942], [7.189, 7.348, 13.346], [10.271, 7.116, 8.501], [10.006, 3.238, 6.97], [1.119, 8.699, 11.081], [0.642, 4.57, 13.524], [5.298, 10.439, 6.288], [5.053, 5.96, 10.38], [7.357, 4.232, 13.06], [10.113, 4.796, 7.416], [2.876, 5.554, 7.122], [8.895, 7.682, 9.16], [6.842, 2.19, 10.148], [7.376, 5.824, 12.737], [2.837, 8.222, 13.059], [9.387, 9.412, 13.79], [7.313, 3.568, 17.064], [8.03, 8.326, 7.955], [3.619, 3.854, 10.571], [1.516, 6.285, 6.537], [4.494, 2.549, 17.24], [10.378, 9.728, 10.935], [4.183, 9.732, 8.454], [8.928, 2.126, 15.568], [0.881, 2.665, 6.321], [4.234, 6.1, 6.398], [9.244, 8.88, 10.166], [3.672, 8.53, 10.709], [2.496, 6.278, 11.211], [3.495, 5.4, 10.196], [3.01, 3.944, 6.928], [10.464, 6.344, 7.077], [6.355, 4.455, 5.714], [4.367, 0.51, 7.492], [6.642, 7.29, 14.865], [0.295, 0.601, 10.139], [6.232, 6.59, 9.463], [2.219, 2.569, 7.24], [7.271, 3.165, 6.128], [0.374, 2.121, 9.537], [5.895, 8.178, 9.424], [9.401, 7.14, 6.071], [5.075, 1.674, 8.394], [9.236, 3.253, 18.932], [9.159, 9.953, 25.088], [3.927, 7.788, 21.981], [0.494, 7.15, 21.927], [5.659, 8.489, 23.694], [9.36, 10.229, 21.591], [2.159, 0.712, 23.508], [2.16, 3.237, 23.696], [7.41, 0.746, 25.464], [9.252, 2.97, 20.881], [8.966, 6.219, 19.134], [2.863, 3.29, 14.817], [7.408, 7.37, 23.984], [3.907, 5.997, 25.456], [7.321, 6.269, 17.189], [7.492, 4.658, 18.818], [2.16, 9.954, 25.089], [3.91, 8.805, 25.516], [9.157, 0.706, 23.505], [5.055, 9.96, 21.438], [7.487, 2.216, 21.899], [4.868, 4.323, 21.417], [4.911, 5.243, 15.929], [0.8, 9.832, 21.567], [5.935, 1.388, 17.951], [3.909, 0.747, 25.459], [2.159, 8.487, 23.697], [1.651, 5.196, 17.738], [5.66, 5.963, 23.503], [2.026, 1.085, 21.11], [3.909, 2.122, 23.989], [9.159, 3.232, 23.7], [5.659, 4.706, 25.085], [7.406, 3.556, 25.514], [3.908, 7.373, 23.986], [1.208, 4.248, 15.929], [7.408, 8.804, 25.511], [5.077, 6.22, 21.053], [3.989, 1.641, 21.881], [0.41, 3.554, 25.514], [9.134, 0.966, 20.124], [5.66, 9.955, 25.088], [9.161, 8.484, 23.696], [0.406, 5.995, 25.464], [9.306, 6.269, 21.204], [4.79, 7.856, 16.953], [9.162, 5.956, 23.503], [2.046, 8.142, 21.034], [2.153, 5.961, 23.506], [3.91, 3.556, 25.514], [1.47, 7.821, 19.242], [1.876, 4.695, 19.701], [0.409, 7.367, 23.99], [5.972, 5.777, 19.377], [5.669, 2.613, 21.111], [1.055, 2.63, 17.059], [0.41, 8.803, 25.516], [7.408, 5.998, 25.456], [3.174, 9.905, 20.749], [2.159, 4.705, 25.087], [7.408, 2.119, 23.99], [7.291, 7.032, 21.678], [5.475, 0.753, 19.923], [0.41, 2.118, 23.988], [5.659, 3.239, 23.694], [7.584, 8.661, 18.647], [5.55, 8.384, 20.278], [2.631, 2.885, 19.776], [5.662, 0.713, 23.507], [9.159, 4.704, 25.088], [0.407, 0.744, 25.46], [8.049, 4.598, 20.904], [5.145, 3.305, 15.302], [9.837, 7.742, 16.872], [7.377, 4.15, 14.706], [8.342, 10.264, 14.703], [5.83, 6.636, 16.24], [8.527, 7.422, 17.881], [4.994, 2.336, 11.176], [1.334, 7.334, 17.263], [9.149, 8.382, 20.695], [7.327, 8.433, 20.418], [7.236, 9.832, 21.561], [0.876, 6.486, 13.637], [0.563, 10.431, 16.922], [0.184, 4.664, 20.804], [5.972, 3.445, 12.785], [10.45, 3.35, 12.45], [9.945, 1.322, 18.113], [7.861, 0.61, 17.348], [2.445, 1.884, 13.815], [9.722, 4.535, 16.013], [6.319, 1.446, 15.602], [1.249, 0.844, 19.309], [4.568, 9.519, 12.894], [3.768, 1.346, 12.834], [8.708, 3.462, 12.573], [1.499, 6.224, 15.296], [2.256, 0.664, 15.07], [6.379, 2.948, 19.277], [9.738, 10.136, 12.377], [2.636, 1.522, 17.848], [0.341, 2.034, 21.883], [0.828, 1.963, 13.109], [3.079, 6.064, 20.397]]}, "structure_after_r2SCAN": {"cell_angstrom": [10.5, 10.5, 31.0], "elements": "O Si O O O O O O O O O O O Si Si Si O O Si Si O O O O Si Si O Si Si O Si O Si O O O O Si O Si Si O O O Si O O O O O Si O O O O O O O Si O Si O Si O O Si Si Si Si O O O O Hf O O O Hf O O O Hf O O Hf O O Hf Hf O O Hf O O O O Hf O O O O Hf Hf O Hf O Hf Hf O Hf O O O Hf O O Hf O O Hf O O O Hf Hf O Hf O O O O Hf Hf O O Hf O O O O O Hf O O Lu O O O Ge Ge Lu Lu O Ge O Ge O O O Ge Lu O Ge O O O Lu O O O O O O Lu O O O", "tags": "100110001110111100110010000011100110110001111101011010011110000111001100121121222111221122211111122121222221211212221121221121112212211221112221111111111111111111111111111111111", "positions_angstrom": [[5.248, -0.007, 10.852], [8.002, 7.991, 6.37], [7.133, 3.147, 7.741], [7.852, 6.599, 9.842], [8.717, 7.71, 13.224], [8.863, 3.274, 5.833], [6.727, 7.056, 5.983], [1.797, 2.548, 8.82], [6.174, 8.205, 12.533], [2.499, 8.65, 16.161], [0.358, 8.521, 14.486], [3.029, 1.208, 6.906], [4.37, 10.12, 17.436], [7.912, 0.597, 15.636], [8.517, 3.349, 15.8], [4.194, 8.951, 16.332], [7.755, 9.486, 5.708], [6.931, 1.698, 5.484], [1.286, 9.582, 15.46], [2.373, 7.742, 11.336], [6.109, 5.636, 8.116], [7.339, 0.576, 7.844], [0.207, 3.354, 10.614], [2.779, 5.827, 8.722], [5.842, 5.8, 6.529], [6.678, 1.872, 8.611], [9.803, 2.257, 8.289], [6.895, 0.259, 6.286], [4.824, 9.29, 9.874], [4.637, 9.347, 14.869], [7.13, 7.208, 13.33], [10.271, 7.116, 8.501], [10.006, 3.238, 6.97], [1.143, 8.661, 10.891], [0.625, 5.233, 12.924], [5.298, 10.439, 6.288], [5.06, 5.913, 10.374], [7.35, 4.144, 13.07], [10.113, 4.796, 7.416], [2.876, 5.554, 7.122], [8.895, 7.682, 9.16], [6.877, 2.18, 10.143], [7.135, 5.701, 12.703], [2.42, 7.704, 13.031], [9.442, 9.051, 13.722], [7.429, 3.228, 16.99], [8.03, 8.326, 7.955], [3.65, 3.778, 10.511], [1.516, 6.285, 6.537], [4.656, 2.208, 17.28], [10.39, 9.728, 10.899], [4.183, 9.732, 8.454], [8.969, 1.828, 15.396], [0.881, 2.665, 6.321], [4.234, 6.1, 6.398], [9.23, 8.907, 10.155], [3.707, 8.589, 10.944], [2.502, 6.186, 11.055], [3.543, 5.307, 10.115], [3.01, 3.944, 6.928], [10.464, 6.344, 7.077], [6.355, 4.455, 5.714], [4.367, 0.51, 7.492], [6.774, 7.214, 14.905], [0.277, 0.663, 10.213], [6.24, 6.559, 9.465], [2.219, 2.569, 7.24], [7.271, 3.165, 6.128], [0.374, 2.16, 9.522], [5.829, 8.129, 9.421], [9.401, 7.14, 6.071], [5.075, 1.674, 8.394], [9.347, 2.761, 18.924], [9.205, 9.429, 25.092], [4.014, 7.248, 22.005], [0.55, 6.64, 21.914], [5.705, 7.965, 23.699], [9.422, 9.723, 21.626], [2.205, 0.188, 23.512], [2.206, 2.714, 23.7], [7.456, 0.222, 25.468], [9.288, 2.47, 20.892], [9.058, 5.754, 19.134], [2.872, 3.005, 14.948], [7.454, 6.847, 23.989], [3.953, 5.473, 25.46], [7.434, 5.924, 17.133], [7.566, 4.241, 18.821], [2.205, 9.43, 25.094], [3.956, 8.281, 25.52], [9.203, 0.183, 23.509], [5.164, 9.563, 21.471], [7.521, 1.744, 21.89], [4.878, 3.89, 21.351], [5.028, 5.019, 15.806], [0.855, 9.328, 21.626], [6.07, 0.989, 17.997], [3.955, 0.223, 25.464], [2.205, 7.964, 23.701], [1.715, 4.851, 17.918], [5.706, 5.44, 23.507], [2.076, 0.536, 21.206], [3.955, 1.598, 23.993], [9.205, 2.708, 23.704], [5.705, 4.182, 25.089], [7.452, 3.033, 25.519], [3.954, 6.849, 23.99], [1.346, 3.856, 16.25], [7.454, 8.281, 25.515], [5.191, 5.791, 21.078], [4.074, 1.154, 21.88], [0.456, 3.03, 25.519], [9.178, 0.445, 20.132], [5.706, 9.432, 25.092], [9.207, 7.96, 23.701], [0.452, 5.471, 25.469], [9.344, 5.787, 21.253], [4.81, 7.548, 16.879], [9.208, 5.432, 23.508], [2.149, 7.655, 21.151], [2.199, 5.437, 23.51], [3.956, 3.032, 25.518], [1.629, 7.666, 19.306], [1.948, 4.221, 19.88], [0.454, 6.843, 23.994], [6.058, 5.356, 19.349], [5.712, 2.196, 21.123], [1.238, 2.17, 17.152], [0.456, 8.28, 25.52], [7.454, 5.474, 25.46], [3.264, 9.414, 20.873], [2.205, 4.181, 25.092], [7.454, 1.596, 23.994], [7.303, 6.537, 21.671], [5.509, 0.341, 19.884], [0.455, 1.595, 23.993], [5.705, 2.715, 23.698], [7.669, 8.242, 18.658], [5.595, 7.967, 20.29], [2.743, 2.428, 19.872], [5.708, 0.189, 23.512], [9.205, 4.18, 25.092], [0.453, 0.22, 25.464], [8.103, 4.118, 20.879], [5.287, 3.022, 15.407], [10.015, 7.321, 16.983], [7.522, 4.018, 14.689], [8.476, 9.901, 14.685], [5.966, 6.379, 16.21], [8.643, 7.004, 17.93], [5.03, 2.291, 11.166], [1.502, 7.032, 17.447], [9.188, 7.876, 20.725], [7.37, 7.968, 20.434], [7.298, 9.362, 21.584], [1.446, 6.457, 13.808], [0.42, 10.135, 16.632], [0.222, 4.158, 20.881], [6.04, 3.241, 12.815], [10.487, 3.652, 12.29], [10.029, 0.827, 18.186], [7.935, 0.285, 17.254], [2.393, 1.768, 13.777], [9.921, 4.136, 15.928], [6.404, 1.101, 15.422], [1.354, 0.339, 19.328], [4.641, 9.56, 12.851], [3.724, 1.29, 12.761], [8.774, 3.598, 12.48], [1.772, 5.91, 15.376], [2.005, 0.165, 14.472], [6.511, 2.506, 19.283], [9.956, 9.958, 12.455], [2.842, 1.19, 18.095], [0.365, 1.504, 21.876], [0.844, 2.406, 13.163], [3.104, 5.659, 20.401]]}, "run_times": ["melt and quench of 2 cells with the learned potential PET-MAD, 64 runs (177 atoms): 4,263 to 6,006 s each on 4 vCPUs (AMD EPYC).", "r²SCAN relaxation, 127 runs (177 atoms): 154 to 1,325 s each on 16 vCPUs (AMD EPYC, Intel Xeon).", "HSE06 single point, 4 runs (177 atoms): 616 to 988 s each on 16 vCPUs (AMD EPYC, Intel Xeon).", "r²SCAN relaxation (177 atoms): 655 s on 16 vCPUs (Intel Xeon)."]}